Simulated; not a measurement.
{"material": "amorphous Ge₄₄Sb₁₄Te₃₁Se₁₁", "nominal_atomic_percent": {"Ge": 44.0, "Sb": 14.0, "Se": 11.0, "Te": 31.0}, "how_its_cells_were_made": "A learned potential (a NEP) cooled 6 melts of about 100 atoms (starting temperature 1200 K) at 0.7 K/ps, under 0.3 GPa, and another, PET-MAD, annealed them. VASP, in r²SCAN+rVV10 without spin, then relaxed each glass's atoms and volume at 0 K. The melts were cooled under a load, which was chosen to bring six trial glasses near their measured densities. So fast a quench leaves more disorder than a real glass has, and the composition may really crystallise or unmix.", "cell": "Number 1 of 6. One cell's values scatter about the glass's.", "atoms_in_the_cell": {"Ge": 44, "Sb": 14, "Se": 11, "Te": 31}, "structure": {"method": "A learned potential's quench, last relaxed in r²SCAN+rVV10 by our DFT code.", "cubic_cell_side_angstrom": 14.299, "positions_angstrom": {"Ge": [[8.11, 6.76, 4.59], [10.72, 2.34, 4.11], [14.04, 2.95, 12.34], [12.43, 2.42, 14.22], [11.27, 11.06, 12.49], [1.88, 11.07, 5.71], [4.28, 9.13, 4.21], [14.27, 13.28, 11.08], [14.09, 11.55, 7.08], [11.21, 1.37, 9.26], [1.39, 5.83, 9.73], [1.55, 13.53, 13.08], [6.45, 10.05, 1.06], [6.05, 7.49, 1.34], [6.36, 4.24, 6.41], [11.52, 0.28, 0.83], [11.29, 8.84, 5.96], [9.02, 0.2, 0.63], [3.31, 12.28, 0.06], [8.58, 3.39, 7.24], [2.03, 0.36, 6.13], [3.06, 6.89, 12.52], [9.44, 8.59, 2.25], [3.0, 4.0, 1.47], [10.14, 5.29, 4.44], [5.18, 2.42, 5.19], [11.94, 12.23, 0.28], [5.95, 6.65, 5.85], [3.2, 3.57, 4.04], [8.92, 11.87, 12.32], [10.68, 12.81, 4.46], [1.96, 2.62, 13.73], [8.01, 12.1, 0.41], [6.03, 6.31, 9.83], [5.26, 6.2, 13.64], [4.66, 6.76, 3.35], [13.31, 11.02, 11.1], [3.67, 12.67, 2.46], [0.8, 6.57, 4.21], [6.85, 0.87, 4.07], [0.83, 13.82, 8.72], [5.42, 11.05, 3.08], [0.25, 3.84, 8.72], [12.25, 10.36, 8.95]], "Sb": [[8.98, 14.07, 10.75], [13.86, 8.96, 0.38], [8.58, 10.04, 8.45], [2.84, 7.36, 8.03], [5.13, 12.57, 10.89], [12.1, 5.73, 0.68], [5.42, 13.86, 13.81], [6.62, 14.15, 9.03], [6.21, 2.42, 10.36], [13.68, 7.05, 11.08], [13.43, 3.49, 6.27], [0.15, 5.46, 13.34], [0.82, 9.33, 12.09], [0.54, 9.16, 8.37]], "Se": [[12.08, 0.26, 3.21], [8.55, 3.32, 9.63], [0.95, 0.68, 0.61], [1.34, 2.12, 4.54], [5.18, 3.99, 0.34], [4.43, 0.57, 6.49], [2.9, 4.74, 11.28], [14.08, 11.51, 0.98], [2.62, 5.45, 5.52], [1.92, 12.95, 4.09], [8.4, 9.16, 4.49]], "Te": [[10.29, 3.94, 13.73], [2.84, 11.92, 9.33], [12.89, 0.78, 7.1], [2.52, 6.61, 1.67], [8.5, 2.15, 2.35], [12.71, 10.89, 4.78], [4.23, 9.91, 13.85], [4.31, 8.26, 10.31], [4.25, 10.29, 6.6], [11.61, 7.44, 3.63], [8.16, 6.06, 1.93], [10.45, 12.34, 8.47], [13.57, 7.3, 6.64], [12.04, 0.21, 11.66], [10.14, 11.41, 2.09], [13.17, 3.63, 2.23], [12.41, 3.71, 10.27], [8.98, 1.03, 6.12], [4.74, 0.74, 2.09], [7.73, 7.03, 8.02], [3.51, 0.91, 12.07], [1.63, 9.27, 3.74], [8.08, 1.58, 12.92], [7.33, 5.82, 12.03], [2.03, 1.93, 9.05], [7.21, 10.29, 11.02], [4.79, 4.21, 8.53], [11.22, 8.71, 13.64], [10.8, 4.92, 7.09], [7.08, 12.53, 4.51], [10.5, 8.51, 9.82]]}}, "density": {"method": "The volume that VASP's r²SCAN+rVV10 gave after the learned potential's quench.", "known_error": "It was about 4% under the measured density in 32 chalcogenide glasses and films.", "g_per_cm3": 5.52}, "thermal_conductivity": {"method": "Calculated by the harmonic theory of Allen and Feldman, in r²SCAN+rVV10 without spin, by our plane-wave PAW DFT code. That relaxed the cell's atoms again at its volume, to 0.003 eV/Å, and found its force constants by perturbation theory, at 300 eV and Γ. They were interpolated to 4×4×4 wavevectors. The long-ranged forces of the Born charges are left out in this cell, where the filled and empty levels at that k-point, which may be a defect's, lie within 0.5 eV, and the levels there are smeared by 0.05 eV. A mode's diffusivity sums its couplings to the others by the heat flux, and we gave that sum's delta function a Gaussian's standard deviation of 0.35 meV, which is four spacings of the lower half of the modes. The modes have Bose–Einstein statistics, and the structure is frozen at every temperature. Anharmonicity, the long free paths of sound waves, any electrons' heat and a film's interfaces are left out.", "known_error": "It usually reads low, and it failed its check on changes. For about 35 chalcogenide glasses and films at room temperature, it gave a median of about 0.75 of the measured value, and 0.6 to 1.15 for eight in ten. Most bulk selenides read about 0.7, as did Ge₂Sb₂Te₅, the best-measured film, while one laboratory's films and two Te-rich glasses mostly read high. It followed the changes among bulk Ge–Ga–Se glasses, but among like tellurides it did worse than assuming none. Other temperatures are unchecked, and many such glasses soften or crystallise below 600 K.", "at_300_k_w_per_m_k": 0.17, "along_x_y_and_z_at_300_k_w_per_m_k": [0.165, 0.182, 0.162], "by_temperature_w_per_m_k": {"100 K": 0.156, "150 K": 0.164, "200 K": 0.167, "250 K": 0.169, "300 K": 0.17, "400 K": 0.171, "500 K": 0.171, "600 K": 0.171}}, "run_times": ["r²SCAN+rVV10 relaxation, perturbation theory and Allen–Feldman sums in our DFT code (100 atoms): 921 s on 16 vCPUs (AMD EPYC)."]}